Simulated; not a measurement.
{"formula": "C4H12N2O13Si6", "space_group": "C2/c", "property": "refractive index and optical absorption", "method": {"name": "r²SCAN+rVV10 by independent particles, moved to HSE06's gap, without excitons, local fields, phonons or spin–orbit coupling", "program": "dft", "known_error": "In our tests on 54 crystals with direct gaps over 1.2 eV, it missed the refractive index measured below the gap by 3% on average, while Abbe numbers were about a quarter too high, and absorption near the edge was often only half the measured."}, "notes": ["Local fields would lower the index and the absorption most for light polarised perpendicular to its layers. In our tests on four layered semiconductors, that index less the one within the layers was 0.2 to 0.6 too high, so a large birefringence may be half the real one, and a small one many times too small or of the wrong sign.", "The onsets share the error of HSE06's gap. In our tests on 19 crystals other than halides to which it gave over 6 eV, HSE06 missed the measured gap, mostly an edge of absorption, by 0.65 eV on average, and was usually too narrow.", "The remaining notes are on the crystal's structure and ground state.", "The gap in r²SCAN+rVV10 is typically 20 to 30% too narrow, by our tests."], "caution": "The crystal's structure or ground state is in some doubt; see the notes after the results.", "values": {"refractive_index_at_long_wavelengths": 1.55, "electronic_permittivity": 2.4, "refractive_index_at_589_nm": 1.56, "refractive_index_at_589_nm_by_polarisation": {"at 16° from a": 1.55, "at 16° from c": 1.56, "along b": 1.57}, "birefringence_at_long_wavelengths": 0.02, "birefringence_at_589_nm": 0.021, "abbe_number": 82, "onset_of_direct_absorption_at_1_per_μm_eV": 7.2, "onset_above_band_gap_eV": 0.39, "onset_of_direct_absorption_at_10_per_μm_eV": 9.06, "direct_absorption_at_589_nm_per_μm": 0, "efficiency_of_an_ideal_solar_cell_0.5_μm_thick_by_direct_absorption_percent": 0.0}, "structure": {"cell": {"a": 13.522, "b": 4.86, "c": 22.15, "beta": 90.47}, "sites": [["N", "8f", 0.1574, 0.1639, 0.0264], ["H", "8f", 0.116, -0.0167, 0.0425], ["H", "8f", 0.1111, 0.104, 0.9371], ["H", "8f", 0.1171, 0.3459, 0.0308], ["H", "8f", 0.2172, 0.4825, 0.4341], ["H", "8f", 0.2135, 0.0988, 0.4609], ["H", "8f", 0.2285, 0.2454, 0.1094], ["Si", "8f", 0.0331, 0.1304, 0.3196], ["Si", "8f", 0.0638, 0.3616, 0.6269], ["Si", "8f", 0.2467, 0.2799, 0.2901], ["C", "8f", 0.1804, 0.1057, 0.9624], ["C", "8f", 0.251, 0.314, 0.9363], ["O", "4e", 0, 0.1634, 0.25], ["O", "8f", 0.0255, 0.1855, 0.8416], ["O", "8f", 0.0363, 0.314, 0.1374], ["O", "8f", 0.0816, 0.3018, 0.5579], ["O", "8f", 0.1469, 0.2268, 0.3278], ["O", "8f", 0.1621, 0.301, 0.6678], ["O", "8f", 0.246, 0.1019, 0.2282]], "relaxed_in": "r²SCAN+rVV10", "starting_structure": "a measured one from the Crystallography Open Database"}, "ground_state": {"method": "r²SCAN+rVV10", "program": "dft", "energy_above_hull_meV_per_atom": 57, "magnetic_order": "none"}, "notes_on_the_results": {"notes": ["Every transition is moved up by 1.20 eV, which makes the least direct gap 6.87 eV, as in HSE06. The band gap in HSE06 is 6.81 eV, and without phonons nothing is absorbed between the two.", "The transition across r²SCAN+rVV10's least direct gap, at Γ, is weak: its Kane energy 2|p|²/m is 0.30 eV, as a mean over polarisations. That is summed over the 4 transitions within about 0.03 eV of the lowest. The first transition at that point whose mean Kane energy is 1 eV or more lies 1.99 eV higher.", "Direct absorption that is under 1 per μm, but can still matter in a thick piece, begins at the least direct gap of 6.87 eV.", "Some polarisation reaches 1 per μm at 7.02 eV, and at 7.97 eV all of them do, a spread of 0.95 eV. The first polarisation lies at 13° from a and the last at 7° from c, 84° apart.", "The remaining notes are on the crystal's structure and ground state.", "The crystal's relaxation moved far from the starting structure."]}, "run_times": {"this_property": ["HSE06 single point with band energies (74 atoms, 12 k-points, bands at 4 k-points): 34 s on 32 vCPUs (AMD EPYC).", "r²SCAN+rVV10 single point with independent-particle optics (74 atoms, 24 k-points, 328 bands, k·p interpolation between the k-points): 54 s on 16 vCPUs (AMD EPYC).", "r²SCAN+rVV10 single point with independent-particle optics (74 atoms, 24 k-points, 1 k-point for the optics, 128 empty bands): 42 s on 16 vCPUs (AMD EPYC).", "Together these used 44 vCPU-minutes."]}}